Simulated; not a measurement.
{"formula": "Na2Ge3P3", "space_group": "C2/m", "property": "lattice thermal conductivity", "of": {"temperature_K": 300}, "method": {"name": "the phonons' Boltzmann equation with three-phonon, four-phonon and isotope scattering, and wave-like tunnelling between branches, on forces from r²SCAN", "program": "The DFT code, phono3py 4.13 and FourPhonon 1.3, with our own scripts for the force constants", "known_error": "In our test of r²SCAN near 300 K on 44 crystals that are bonded in three dimensions, it lay typically 13% above single crystals' measured values and 50% above polycrystals', and one in ten was off by a factor of 2."}, "notes": ["The crystal is taken as perfectly ordered, and any mixing of its elements on one kind of site, as in a solid solution, would usually lower the conductivity, and greatly if their masses differ widely.", "The conductivity is a mean over directions, for the perfect lattice as it is at 0 K, whether or not that survives to this temperature.", "The force constants were fitted to the forces in 86 randomly displaced supercells, with Born charges found by perturbation theory with r²SCAN.", "The strongest bonds set the cubic forces' share, which says little of a loosely held atom.", "The carriers' medians are weighted by the heat that each mode carries, and that of the free path needn't be the product of the other two. These medians follow whichever modes still carry the heat, so more scattering can raise them.", "The carriers' speed along a direction is only its part that way, and the figures that name no direction are of the mean.", "Branches are counted from the lowest at each wavevector.", "The phonons' mesh has 450 wavevectors, and a listed mode's share of the heat is that of all its equivalent wavevectors together. The modes nearest Γ also stand for the longer waves that the mesh misses, so their shares, and those of the lowest frequencies, depend on the mesh. The four-phonon rates are sampled at random, so the lifetime and share of a mode that is scattered mostly that way can be far off.", "Tunnelling between branches is in the conductivity, and is left out of the shares of the heat and of the medians.", "An element's sites are numbered in the order in which the structure lists them.", "Wavevectors q are in the reciprocal axes of the conventional cell.", "The remaining notes are on the crystal's structure and ground state.", "The gap in r²SCAN is typically 20 to 30% too narrow, by our tests."], "structure": {"cell": {"a": 17.614, "b": 3.615, "c": 11.374, "beta": 93.06}, "sites": [["Na", "4i", 0.1531, 0, 0.0345], ["Na", "4i", 0.1674, 0, 0.3608], ["Ge", "4i", 0.01, 0, 0.207], ["Ge", "4i", 0.0433, 0, 0.5885], ["Ge", "4i", 0.3273, 0, 0.2376], ["P", "4i", 0.2522, 0, 0.804], ["P", "4i", 0.373, 0, 0.4373], ["P", "4i", 0.4356, 0, 0.1288]], "relaxed_in": "r²SCAN", "starting_structure": "a calculated one from the Open Quantum Materials Database"}, "values": {"conductivity_W_per_m_K": 1.6, "conductivity_by_axis_W_per_m_K": {"a": 0.7, "b": 3.4, "c": 0.72}, "principal_conductivities_W_per_m_K": [0.41, 1.0, 3.4], "isotopically_pure_conductivity_W_per_m_K": 1.6, "conductivity_in_100_nm_grains_W_per_m_K": 1.3, "conductivity_by_axis_within_one_100_nm_grain_W_per_m_K": {"a": 0.55, "b": 2.8, "c": 0.56}, "frequency_below_which_heat_is_carried_in_100_nm_grains_cm-1": {"50%": 56, "90%": 150}, "percent_of_heat_by_the_lowest_three_branches_in_100_nm_grains": 49, "lattice_thermal_diffusivity_mm2_per_s": 0.97, "isochoric_heat_capacity_MJ_per_m3_K": 1.67, "heat_carriers": {"median_free_path_nm": 15, "median_speed_km_per_s": 2.3, "median_lifetime_ps": 6.0, "percent_of_heat_capacity_that_carries_half_the_heat": 1.0}, "heat_carriers_along_the_best_direction": {"median_speed_km_per_s": 2.0, "median_lifetime_ps": 4.9, "percent_of_heat_capacity_that_carries_half_the_heat": 1.2}, "heat_carriers_along_the_worst_direction": {"median_speed_km_per_s": 0.98, "median_lifetime_ps": 6.5, "percent_of_heat_capacity_that_carries_half_the_heat": 0.28}, "frequency_below_which_heat_is_carried_cm-1": {"50%": 45, "90%": 140}, "percent_of_heat_by_frequency_cm-1": {"0 to 25": 16, "25 to 50": 40, "50 to 75": 15, "75 to 100": 5, "100 to 125": 9, "125 to 150": 8, "150 to 175": 2, "175 to 200": 1, "200 to 225": 0, "over 225": 5}, "percent_of_heat_by_branch": {"1": 13, "2": 20, "3": 26, "4": 4, "5": 4, "6": 5, "7 to 48": 28}, "modes_that_carry_the_most_heat": [{"branch": 3, "at": "q = (0, 1/15, 0)", "equivalent_wavevectors": 2, "frequency_cm-1": 38, "speed_km_per_s": 6.0, "lifetime_ps": 29, "percent_of_heat": 7.0}, {"branch": 3, "at": "q = (1/3, 1/15, 0)", "equivalent_wavevectors": 4, "frequency_cm-1": 43, "speed_km_per_s": 5.4, "lifetime_ps": 9.6, "percent_of_heat": 3.1}, {"branch": 3, "at": "q = (0, 1/15, 1/5)", "equivalent_wavevectors": 4, "frequency_cm-1": 42, "speed_km_per_s": 5.1, "lifetime_ps": 9.0, "percent_of_heat": 2.7}, {"branch": 3, "at": "q = (1/3, 1/15, −1/5)", "equivalent_wavevectors": 4, "frequency_cm-1": 42, "speed_km_per_s": 5.2, "lifetime_ps": 9.6, "percent_of_heat": 2.6}, {"branch": 3, "at": "q = (0, 0, 1/5)", "equivalent_wavevectors": 2, "frequency_cm-1": 25, "speed_km_per_s": 4.4, "lifetime_ps": 21, "percent_of_heat": 2.5}, {"branch": 2, "at": "q = (0, 1/15, 1/5)", "equivalent_wavevectors": 4, "frequency_cm-1": 26, "speed_km_per_s": 3.0, "lifetime_ps": 22, "percent_of_heat": 2.2}, {"branch": 2, "at": "q = (1/3, 1/15, 0)", "equivalent_wavevectors": 4, "frequency_cm-1": 25, "speed_km_per_s": 2.8, "lifetime_ps": 21, "percent_of_heat": 1.8}, {"branch": 2, "at": "q = (1/3, 1/15, 1/5)", "equivalent_wavevectors": 4, "frequency_cm-1": 35, "speed_km_per_s": 2.9, "lifetime_ps": 22, "percent_of_heat": 1.8}], "heat_capacity_weighted_anharmonic_linewidth_percent_of_frequency": 3.5, "that_linewidth_without_four_phonon_scattering_percent": 2.3, "cubic_forces_at_classical_thermal_displacements_percent_of_harmonic": 18, "four_phonon_percent_of_heat_carrying_phonons_scattering": 20, "tunnelling_percent_of_conductivity": 11}, "ground_state": {"method": "r²SCAN", "program": "dft", "energy_above_hull_meV_per_atom": 0, "magnetic_order": "none"}, "notes_on_the_results": {"notes": ["The direction of the lowest principal value lies 42° from a.", "The conductivity would be 30% higher without four-phonon scattering, and 2% lower in the relaxation-time approximation.", "Our own correction for the longest sound waves, which phono3py's mesh samples poorly, gives 12% of the conductivity.", "The grains' walls are taken to scatter every phonon. The conductivity in grains includes 0.17 W/(m K) of tunnelling, which was calculated again with the walls' scattering added to the modes' widths. The values by axis within one grain include tunnelling.", "Tunnelling isn't calculated again for the mean values without four-phonon scattering and with one isotope of each element, but is held at 0.17 W/(m K).", "By the fitted force constants, the lowest optical mode at Γ is 49 cm⁻¹, with 64% of its kinetic energy on Ge (25% on Ge1 and 24% on Ge2) and 29% on P (13% on P2 and 10% on P1); and the lowest mode of the waves that double the cell, at q = (0, 0, 1/2), is 26 cm⁻¹, moving the atoms mostly along a, with 70% of its kinetic energy on Ge (33% on Ge2 and 21% on Ge1) and 24% on P (13% on P2). Under 40 cm⁻¹ the fit can be off by tens of cm⁻¹, and can hide a weak instability. A mode can be low because its atoms are heavy, so these shares needn't show which atom is held most loosely.", "A separate calculation of its harmonic spectrum, by frozen waves, found no imaginary mode at its own wavevectors."]}, "run_times": {"this_property": ["Drawing of randomly displaced supercells: 1 s on 4 vCPUs (Intel Xeon).", "r²SCAN single point, 90 runs: from 8 s (64 atoms, 6 k-points) to 30 s (80 atoms, 2×2×2 k-mesh) on 16 vCPUs (AMD EPYC), summing to 24 min.", "r²SCAN DFPT permittivity and Born charges with their ground state (16 atoms, 60 k-points, further k-points of its own for the field's response): 72 s on 16 vCPUs (AMD EPYC).", "phono3py and FourPhonon, phonon Boltzmann transport with three-phonon scattering and randomly sampled four-phonon processes, after a fit of force constants to given forces (16 atoms, 450 three-phonon q-points): 6.5 min on 16 vCPUs (AMD EPYC).", "Together these used 8.4 vCPU-hours."]}}